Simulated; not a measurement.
{"formula": "AuSe6Cl2", "space_group": "P-1", "property": "relaxed structure and formation energy", "method": {"name": "r²SCAN+rVV10", "program": "dft", "known_error": "On crystals of molecules or chains in our tests, it missed measured formation enthalpies by 0.07 eV per atom and volumes by 3% on average. Its competing phases and elements may have used any of our builds. Put on one zero, their energies agreed within 0.13 meV per atom in nine of ten, but about one magnetic run in fifty ended in another state."}, "notes": ["The values with spin–orbit coupling rest on a further run, with no atom moved and the spins started along c. All the others leave it out.", "The hull is built from a list of measured and predicted phases of these elements, in the same method. Most of those were relaxed by a learned potential and then loosely by DFT, which in a few left the potential's cell as it was.", "In our tests the cohesive energies of 22 transition metals missed by 0.4 eV per atom on average, and a compound carries its elements' errors in proportion.", "A label such as Se1 counts that element's sites, in the structure's order.", "The formation energy is relative to fcc Au, trigonal Se and Cl₂ molecules.", "Our list of phases has no other structure of this formula, so none was compared.", "A non-collinear magnetic order, of which none was calculated, may be lower.", "Its gap is called direct or indirect in the zone of the magnetic cell, which is twice as large as the crystal's primitive cell and folds its bands.", "Without a U, the gap in r²SCAN+rVV10 of a compound with moments on an open d shell can be several times too narrow.", "r²SCAN+rVV10 can choose the wrong magnetic order, or give one to a crystal that really has none."], "values": {"formation_energy_eV_per_atom": -0.144, "energy_above_hull_meV_per_atom": 46, "cohesive_energy_eV_per_atom": 2.66, "band_gap_eV": 0.37, "gap_is_direct": false, "least_direct_gap_eV": 0.5, "density_g_per_cm3": 5.2, "volume_Å3_per_atom": 26.33, "magnetic_order": "antiferromagnetic", "kind_of_order_is_decided_in_this_method": true, "net_moment_μB_per_formula_unit": 0.0, "formation_energy_with_spin_orbit_eV_per_atom": -0.142, "band_gap_with_spin_orbit_eV": 0.37, "dimensions_of_bonding": 1, "is_polar": false, "nearest_neighbours_Å": {"Se–Se": 2.33, "Au–Cl": 2.45}, "neighbours": {"Au": "2 Cl at 2.45 Å and 2 Se at 2.55 Å [AuCl₂Se₂ square, angles 85 to 95°]", "Se1": "2 Se at 2.33 and 2.39 Å (98° apart)", "Se2": "2 Se at 2.39 Å and 1 Au at 2.55 Å", "Se3": "2 Se at 2.33 and 2.39 Å (98° apart)", "Cl": "1 Au at 2.45 Å"}, "lowest_mixture_of_other_formulas": [{"formula": "Se", "share_of_atoms": 0.389}, {"formula": "AuSeCl", "space_group": "Pnma", "share_of_atoms": 0.333, "formation_energy_eV_per_atom": -0.343, "structure_is_by_analogy": true}, {"formula": "Se3Cl2", "space_group": "P2_1/c", "share_of_atoms": 0.278, "formation_energy_eV_per_atom": -0.272, "structure_is_by_analogy": true}], "energy_above_that_mixture_meV_per_atom": 46}, "structure": {"cell": {"a": 4.242, "b": 7.648, "c": 7.933, "alpha": 67.97, "beta": 84.12, "gamma": 85.08}, "sites": [["Au", "1a", 0, 0, 0], ["Se", "2i", 0.051, 0.5235, 0.7645], ["Se", "2i", 0.1824, 0.7273, 0.2808], ["Se", "2i", 0.1564, 0.2254, 0.478], ["Cl", "2i", 0.4011, 0.866, 0.8318]], "relaxed_in": "r²SCAN+rVV10", "before_relaxation": {"source": "a calculated one, made by putting other elements into a structure from the Materials Project or the Crystallography Open Database and relaxing it with the learned potential PET-OMat", "space_group": "P-1", "cell": {"a": 4.759, "b": 7.93, "c": 7.979, "alpha": 68.49, "beta": 83.04, "gamma": 80.27}, "sites": [["Au", "1a", 0, 0, 0], ["Se", "2i", 0.0265, 0.5166, 0.7631], ["Se", "2i", 0.1606, 0.7248, 0.2853], ["Se", "2i", 0.1676, 0.2285, 0.4744], ["Cl", "2i", 0.3739, 0.8688, 0.8372]]}}, "notes_on_the_results": {"notes": ["DFT reaches this structure both by itself and after a learned potential has taken the relaxation's first steps. No distortion of lower symmetry was looked for, except any that an order of spins or orbitals brings, so the crystal may be unstable against one.", "The strongest bonds, judged by their lengths, form chains, and the shortest contact between those is Se–Cl at 3.19 Å."]}, "run_times": {"relaxation_and_ground_state": ["r²SCAN+rVV10 single point, 19 runs (spin-polarised): from 6 s (9 atoms, 60 k-points, light settings) to 34 s (9 atoms, 240 k-points) on 16 vCPUs (Intel Xeon), summing to 5.0 min.", "r²SCAN+rVV10 single point, 2 runs (9 atoms): 16 s (54 k-points, light settings) and 29 s (36 k-points, spin-polarised) on 4 vCPUs (Intel Xeon).", "r²SCAN+rVV10 relaxation, 7 runs (spin-polarised): from 12 s (9 atoms, 48 k-points, 2 steps) to 2.2 min (18 atoms, 100 k-points, 6 steps) on 16 vCPUs (Intel Xeon), summing to 5.5 min.", "r²SCAN+rVV10 single point with band energies, 4 runs (18 atoms, spin-polarised): from 30 s (36 k-points, bands at 15 k-points) to 95 s (100 k-points, bands at 89 k-points) on 16 vCPUs (Intel Xeon), summing to 4.5 min.", "r²SCAN+rVV10+SOC single point with band energies (18 atoms, 36 k-points, bands at 15 k-points): 55 s on 16 vCPUs (Intel Xeon).", "Together these used 4.3 vCPU-hours."]}}